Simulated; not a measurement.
{"formula": "Zr2FeNiSb2", "space_group": "I-42d", "property": "elastic stiffness", "method": {"name": "r²SCAN, from the stresses under strains of about 1% with the atoms relaxed, at 0 K", "program": "dft", "known_error": "In our tests of r²SCAN on semiconductors and insulators without moments, the bulk modulus was typically 6% from the measured one (167 crystals), and the shear modulus 4%, mostly too high (57)."}, "notes": ["The constants are the independent ones, in Voigt's notation, with x along a and y in the plane of a and b.", "The first three moduli are a polycrystal's, as Hill's means of Reuss's and Voigt's bounds, and they give the sound speeds and the Debye temperature. The hydrostatic bulk modulus is a single crystal's, in the limit of zero pressure. The minimum conductivity is Cahill's estimate of what vibrations alone would carry in the same solid fully disordered, at high temperature, and isn't the crystal's.", "An elastically stable crystal can still have unstable vibrations.", "The values leave out spin–orbit coupling."], "caution": "The crystal's structure or ground state is in some doubt; see the notes after the results.", "values": {"bulk_modulus_GPa": 141, "shear_modulus_GPa": 81.2, "young_modulus_GPa": 204, "poisson_ratio": 0.26, "elastically_stable": true, "elastic_constants_GPa": {"C11": 277, "C12": 72.1, "C13": 72.7, "C33": 280, "C44": 70.1, "C66": 68.0}, "density_g_per_cm3": 7.95, "hydrostatic_bulk_modulus_GPa": 141, "bulk_modulus_bounds_GPa": [141, 141], "shear_modulus_bounds_GPa": [79.7, 82.7], "universal_anisotropy_index": 0.19, "bulk_over_shear_modulus": 1.74, "young_moduli_along_x_y_z_GPa": [247, 247, 250], "linear_compressibilities_along_x_y_z_per_TPa": [2.38, 2.38, 2.33], "longitudinal_sound_speed_km_per_s": 5.6, "transverse_sound_speed_km_per_s": 3.2, "mean_sound_speed_km_per_s": 3.55, "debye_temperature_K": 398, "minimum_lattice_thermal_conductivity_W_per_m_K": 0.94}, "structure": {"cell": {"a": 6.092, "c": 12.17}, "sites": [["Zr", "8d", 0.246, 0.25, 0.125], ["Fe", "4a", 0, 0, 0], ["Ni", "4b", 0, 0, 0.5], ["Sb", "8d", 0.7548, 0.25, 0.125]], "relaxed_in": "r²SCAN", "starting_structure": "a calculated one from the Open Quantum Materials Database"}, "ground_state": {"method": "r²SCAN", "program": "dft", "energy_above_hull_meV_per_atom": 0, "magnetic_order": "none"}, "notes_on_the_results": {"notes": ["The remaining notes are on the crystal's structure and ground state.", "Without spin–orbit coupling, a narrow gap in r²SCAN of a compound of Sb, Te, Hg or Tl can be too wide as well as too narrow."]}, "run_times": {"this_property": ["r²SCAN relaxation in a fixed cell for the elastic constants, 4 runs (12 atoms, 245 k-points, 4 steps): 28 to 38 s each on 16 vCPUs (AMD EPYC), summing to 2.2 min."]}}